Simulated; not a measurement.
{"formula": "Zr3Ti3GaSb2", "space_group": "P-62m", "property": "relaxed structure and formation energy", "method": {"name": "r²SCAN", "program": "dft", "known_error": "On compounds other than oxides and halides in our tests, it missed measured formation enthalpies by 0.06 eV per atom and volumes by 1.6% on average. Its competing phases and elements may have used any of our builds. Put on one zero, their energies agreed within 0.13 meV per atom in nine of ten, but about one magnetic run in fifty ended in another state."}, "notes": ["A learned potential took the relaxation's first steps, and DFT finished it. No distortion of lower symmetry was looked for, except any that an order of spins or orbitals brings, so the crystal may be unstable against one.", "The values with spin–orbit coupling rest on a further run, with no atom moved. All the others leave it out.", "The hull is built from a list of measured and predicted phases of these elements, in the same method. Most of those were relaxed by a learned potential and then loosely by DFT, which in a few left the potential's cell as it was.", "In our tests the cohesive energies of 22 transition metals missed by 0.4 eV per atom on average, and a compound carries its elements' errors in proportion.", "The states at the Fermi level are averaged over about 0.1 eV.", "Our list of phases has no other structure of this formula, so none was compared."], "structure": {"cell": {"a": 7.252, "c": 3.935}, "sites": [["Zr", "3f", 0.3985, 0, 0], ["Ti", "3g", 0.7678, 0, 0.5], ["Ga", "1a", 0, 0, 0], ["Sb", "2d", "1/3", "2/3", 0.5]], "relaxed_in": "r²SCAN", "before_relaxation": {"source": "a calculated one from the Open Quantum Materials Database", "space_group": "P-62m", "cell": {"a": 7.278, "c": 3.926}, "sites": [["Zr", "3f", 0.3979, 0, 0], ["Ti", "3g", 0.7668, 0, 0.5], ["Ga", "1a", 0, 0, 0], ["Sb", "2d", "1/3", "2/3", 0.5]]}}, "values": {"formation_energy_eV_per_atom": -0.723, "energy_above_hull_meV_per_atom": 0, "cohesive_energy_eV_per_atom": 5.06, "band_gap_eV": 0.0, "states_at_fermi_level_per_eV_per_atom": 0.27, "unenhanced_sommerfeld_coefficient_mJ_per_K2_per_mol_of_atoms": 0.63, "density_g_per_cm3": 6.77, "volume_Å3_per_atom": 19.92, "magnetic_order": "none", "formation_energy_with_spin_orbit_eV_per_atom": -0.723, "band_gap_with_spin_orbit_eV": 0.0, "states_at_fermi_level_with_spin_orbit_per_eV_per_atom": 0.27, "dimensions_of_bonding": 3, "is_polar": false, "nearest_neighbours_Å": {"Ti–Ga": 2.59, "Ti–Sb": 2.86, "Zr–Ga": 2.89}, "neighbours": {"Zr": "1 Ga at 2.89 Å, 4 Sb at 2.97 Å and 6 Ti (4 at 3.19 and 2 at 3.32 Å)", "Ti": "2 Ga at 2.59 Å (99° apart), 2 Sb at 2.86 Å, 2 Ti at 2.92 Å and 6 Zr (4 at 3.19 and 2 at 3.32 Å)", "Ga": "6 Ti at 2.59 Å and 3 Zr at 2.89 Å", "Sb": "3 Ti at 2.86 Å and 6 Zr at 2.97 Å"}, "shortest_distances_of_other_pairs_Å": {"Zr–Zr": 3.84, "Ga–Ga": 3.94, "Sb–Sb": 3.94}, "lowest_mixture_of_other_formulas": [{"formula": "Zr5GaSb2", "space_group": "I4/mcm", "share_of_atoms": 0.296, "formation_energy_eV_per_atom": -0.799, "structure_is_from": "our own calculations"}, {"formula": "ZrTiSb", "space_group": "I4/mmm", "share_of_atoms": 0.259, "formation_energy_eV_per_atom": -0.729, "structure_is_by_analogy": true}, {"formula": "ZrTi2Sb", "space_group": "Cmcm", "share_of_atoms": 0.247, "formation_energy_eV_per_atom": -0.577, "structure_is_from": "Alexandria"}, {"formula": "Ti5Ga3", "space_group": "I4/mcm", "share_of_atoms": 0.198, "formation_energy_eV_per_atom": -0.507, "structure_is_from": "the Materials Project"}], "energy_above_that_mixture_meV_per_atom": -54}, "notes_on_the_results": {"notes": ["The formation energy is relative to ω-Zr (lower in r²SCAN than its usual form), ω-Ti (lower in r²SCAN than its usual form), α-Ga and rhombohedral Sb.", "The relaxed crystal is itself among the listed phases, one from OQMD.", "No lower state came from starting with parallel spins."]}, "run_times": {"relaxation_and_ground_state": ["The learned potential PET-MAD, first guess at the structure, which DFT may not use (9 atoms): 17 s on 4 vCPUs (AMD EPYC).", "r²SCAN single point, 5 runs (9 atoms): from 11 s (225 k-points, light settings) to 19 s (637 k-points) on 4 vCPUs (AMD EPYC), summing to 79 s.", "r²SCAN relaxation (9 atoms, 250 k-points, 5 steps): 25 s on 4 vCPUs (AMD EPYC).", "r²SCAN single point with band energies (9 atoms, 360 k-points, bands at 128 k-points): 13 s on 16 vCPUs (AMD EPYC).", "r²SCAN single point with density of states (9 atoms, 128 k-points, 1,024-point k-mesh for the density of states): 22 s on 4 vCPUs (AMD EPYC).", "r²SCAN+SOC single point with density of states (9 atoms, 128 k-points, 1,024-point k-mesh for the density of states): 26 s on 16 vCPUs (AMD EPYC).", "Together these used 20 vCPU-minutes."]}}